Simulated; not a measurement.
{"formula": "ZnHfCl6", "space_group": "P-31c", "property": "effective masses", "method": {"name": "r²SCAN+rVV10 without spin–orbit coupling or phonons, as the bare bands' conductivity masses, averaged over each edge's carriers at 300 K", "program": "The DFT code and BoltzTraP2 26.3.1", "known_error": "We have no test on bands as narrow as its holes', whose masses depend strongly on the functional, and whose real carriers often hop as small polarons, while in our tests the electrons' masses of 12 semiconductors were 8% off HSE06's."}, "notes": ["A carrier's mass is the harmonic mean over directions.", "The distance to the next band is the least at one k-point, among the states within 0.1 eV of the edge.", "Spin–orbit coupling splits a degenerate valence top, and can make the holes' density-of-states mass lighter.", "Coordinates of k are in the reciprocal axes of the conventional cell.", "The remaining notes are on the crystal's structure and ground state.", "The gap of a halide in r²SCAN+rVV10 is typically 25 to 35% too narrow, by our tests."], "values": {"electron_mass_mₑ": 2.6, "electron_masses_by_direction_mₑ": {"in the ab plane": 1.9, "along c": 9.6}, "electron_density_of_states_mass_mₑ": 2.8, "effective_density_of_conduction_states_at_300_K_per_cm3": 1.2e+20, "conduction_bottom_at": "Γ", "distance_to_the_next_conduction_band_eV": 0.0, "hole_mass_mₑ": 5.4, "hole_masses_by_direction_mₑ": {"in the ab plane": 4.1, "along c": 14}, "hole_density_of_states_mass_mₑ": 14, "effective_density_of_valence_states_at_300_K_per_cm3": 1.3e+21, "valence_top_at": "near k = (0.66, −0.33, 0.14)", "distance_to_the_next_valence_band_eV": 0.0}, "structure": {"cell": {"a": 6.222, "c": 11.717}, "sites": [["Zn", "2a", 0, 0, 0.25], ["Hf", "2c", "1/3", "2/3", 0.25], ["Cl", "12i", 0.0202, 0.3338, 0.1301]], "relaxed_in": "r²SCAN+rVV10", "starting_structure": "a calculated one, made by putting other elements into a structure from the Materials Project or the Crystallography Open Database and relaxing it with the learned potential PET-OMat"}, "ground_state": {"method": "r²SCAN+rVV10", "program": "dft", "energy_above_hull_meV_per_atom": 0, "magnetic_order": "none"}, "notes_on_the_results": {"notes": ["Two bands meet at the valence top, to within 5 meV."]}, "run_times": {"this_property": ["r²SCAN+rVV10 single point with band energies, 5 runs (16 atoms, 32 k-points): from 7 s (bands at 28 k-points) to 34 s (bands at 320 k-points) on 16 vCPUs (Intel Xeon), summing to 98 s.", "r²SCAN+rVV10 single point with band energies (16 atoms, 32 k-points, bands at 1 k-point): 10 s on 4 vCPUs (Intel Xeon).", "BoltzTraP2, band interpolation and Boltzmann transport (16 atoms, 14 bands, 229 irreducible k-points): 5 s on 4 vCPUs (AMD EPYC).", "Together these used 27 vCPU-minutes."]}}